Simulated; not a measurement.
{"formula": "Mg7Zr", "space_group": "I4/mmm", "property": "surface energy and work function", "of": {"face": "(1 0 3)", "terminations": ["Mg, with Mg at 0.46 Å and Mg at 0.83 Å beneath it as cut", "Mg, with Mg at 0.37 Å and Mg at 0.87 Å beneath it as cut"]}, "method": {"name": "r²SCAN on a slab", "program": "dft", "known_error": "In our r²SCAN tests on four faces of Fe and Ni, work functions were 0.25 to 1.0 eV too low, and Fe's mean surface energy matched measurement; other magnets' are untested."}, "notes": ["The slab was started in the crystal's magnetic order, and no other was tried at the face.", "The surface stress is rough: in our test on one face of a metal, it went from 0.8 to 1.9 N/m with the mesh and the thickness.", "The moments are sizes, for each element's outermost atoms, however deep those lie. Each is within a sphere whose radius is about 0.4 of its atom's shortest bond, so a change in that bond at the face changes the value by that alone.", "The cut breaks 36.1 Mg–Mg (3.08 to 3.23 Å) and 8.0 Mg–Zr (3.13 to 3.20 Å) bonds per nm², for the two new faces together.", "The slab's two sides differ, so its energy and stress are their means, and any pair of numbers is in the order of the terminations.", "The slab is bare and stoichiometric. A learned potential (PET-OMat) chose its cut and starting positions, from which r²SCAN relaxed it, with its middle held. A reconstruction may have been missed, and no other thickness was tried."], "caution": "The crystal's structure or ground state is in some doubt; see the notes after the results.", "structure": {"cell": {"a": 4.528, "c": 17.384}, "sites": [["Mg", "2a", 0, 0, 0], ["Mg", "4e", 0, 0, 0.2562], ["Mg", "8g", 0, 0.5, 0.1239], ["Zr", "2b", 0, 0, 0.5]], "relaxed_in": "r²SCAN", "starting_structure": "a calculated one from the Alexandria database", "slab": {"atoms": 32, "thickness_A": 14.3, "surface_cell": {"a": 4.52, "b": 11.26, "gamma": 78.4}}}, "values": {"mean_surface_energy_J_per_m2": 1.09, "work_function_eV": [3.52, 3.56], "mean_tensile_surface_stress_averaged_over_directions_N_per_m": 0.3, "outer_atoms_move_out_from_slab_middle_A": [{"Mg": -0.12}, {"Mg": -0.15}], "moment_within_spheres_of_topmost_atoms_μB": [{"Zr": 0.68}, {"Zr": 0.94}], "their_moment_within_spheres_in_the_crystal_μB": [{"Zr": 0.42}, {"Zr": 0.42}]}, "ground_state": {"method": "r²SCAN", "program": "dft", "energy_above_hull_meV_per_atom": 17, "magnetic_order": "antiferromagnetic"}, "notes_on_the_results": {"notes": ["Another cut of this face gives 1.08 J/m².", "The remaining notes are on the crystal's structure and ground state.", "Learned potentials relaxed some other structures of this formula and put them higher, and DFT didn't calculate them, so one may still be lower.", "Only some starts reach its moments, and DFT often gives such a metal moments that the real one lacks, so this one's may not be real."]}, "run_times": {"this_property": ["The learned potential PET-OMat, first guess at the structure, which DFT may not use (16 atoms): 30 s on 4 vCPUs (AMD EPYC).", "The learned potential PET-OMat, screening and relaxations of candidate slabs, 4 runs: from 51 s (at most 96 atoms, 1 face) to 2.7 min (at most 96 atoms, 12 faces) on 16 vCPUs, summing to 6.6 min.", "r²SCAN relaxation in a fixed cell, 5 runs (spin-polarised, cell with vacuum): from 1.8 min (32 atoms, 32 k-points, 3 steps) to 4.6 min (32 atoms, 32 k-points, 4 steps) on 16 vCPUs, summing to 17 min.", "r²SCAN single point, 10 runs (spin-polarised): from 57 s (16 atoms, 576 k-points) to 8.4 min (64 atoms, 36 k-points, cell with vacuum) on 16 vCPUs, summing to 32 min.", "Together these used 15 vCPU-hours.", "These runs were for 5 cuts of its faces together."]}}